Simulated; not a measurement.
{"formula": "Mg4Te3S", "space_group": "Pmn2_1", "property": "surface energy and band edges", "of": {"face": "(0 1 0)", "termination": "Mg, with Te at 0.19 Å beneath it as cut"}, "method": {"name": "r²SCAN+rVV10 on a slab, with HSE06 for the band edges that are marked so", "program": "dft", "known_error": "In our tests on ten faces, ionisation energies were on average 0.4 eV off in HSE06 and 0.8 in r²SCAN, and up to 1.1 and 1.7 too low (MgO), and seven faces' affinities 0.3 and 0.4 eV off on average, and up to 0.9 and 1.2; the surface energy is untested."}, "notes": ["The cut breaks 3.2 Mg–S (2.47 Å) and 3.2 Mg–Te (2.78 Å) bonds per nm², for the two new faces together.", "The slab is bare and stoichiometric. A learned potential (PET-OMat) chose its cut and starting positions, from which r²SCAN+rVV10 relaxed it, with its middle held. A reconstruction may have been missed.", "The remaining notes are on the crystal's structure and ground state.", "The gap in r²SCAN+rVV10 is typically 20 to 30% too narrow, by our tests.", "With spin–orbit coupling a gap in r²SCAN+rVV10 is usually too narrow, so it needn't be nearer the real one than the gap without."], "caution": "The crystal's structure or ground state is in some doubt; see the notes after the results.", "structure": {"cell": {"a": 8.837, "b": 7.648, "c": 7.172}, "sites": [["Mg", "2a", 0, 0.1335, 0], ["Mg", "2a", 0, 0.8259, 0.4546], ["Mg", "4b", 0.2308, 0.6783, 0.0009], ["Te", "2a", 0, 0.1581, 0.6114], ["Te", "4b", 0.2481, 0.3301, 0.1127], ["S", "2a", 0, 0.8285, 0.1112]], "relaxed_in": "r²SCAN+rVV10", "starting_structure": "a calculated one from the Alexandria database", "slab": {"atoms": 48, "thickness_A": 22.9, "surface_cell": {"a": 7.17, "b": 8.84, "gamma": 90.0}}}, "values": {"surface_energy_J_per_m2": 0.51, "ionisation_energy_eV": 6.14, "electron_affinity_eV": 3.08, "ionisation_energy_hse06_eV": 6.39, "electron_affinity_hse06_eV": 3.05, "gap_at_face_eV": 3.07, "tensile_surface_stress_averaged_over_directions_N_per_m": -0.2, "outer_atoms_move_out_from_slab_middle_A": {"Mg": -0.65}}, "ground_state": {"method": "r²SCAN+rVV10", "program": "dft", "energy_above_hull_meV_per_atom": 28, "magnetic_order": "none"}, "notes_on_the_results": {"notes": ["The values leave out spin–orbit coupling, which takes the crystal's gap from 3.07 to 2.89 eV, and can move both band edges.", "Another cut of this face gives 0.47 J/m².", "The remaining notes are on the crystal's structure and ground state.", "Learned potentials relaxed some other structures of this formula and put them higher, and DFT didn't calculate them, so one may still be lower."]}, "run_times": {"this_property": ["The learned potential PET-OMat, first guess at the structure, which DFT may not use (16 atoms): 13 s on 4 vCPUs (AMD EPYC).", "The learned potential PET-OMat, screening and relaxations of candidate slabs, 3 runs (at most 128 atoms): from 66 s (1 face) to 7.3 min (13 faces) on 16 vCPUs (AMD EPYC), summing to 9.8 min.", "r²SCAN+rVV10 relaxation in a fixed cell, 10 runs (cell with vacuum): from 33 s (32 atoms, 6 k-points, 4 steps) to 60 s (48 atoms, 6 k-points, 5 steps) on 16 vCPUs (AMD EPYC), summing to 7.3 min.", "r²SCAN+rVV10 single point, 13 runs (cell with vacuum): from 17 s (32 atoms, 4 k-points) to 43 s (48 atoms, 9 k-points) on 16 vCPUs (AMD EPYC), summing to 6.0 min.", "r²SCAN+rVV10 single point, 6 runs: from 19 s (16 atoms, 3×3×3 k-mesh) to 46 s (32 atoms, 4 k-points, cell with vacuum) on 4 vCPUs (AMD EPYC), summing to 3.0 min.", "r²SCAN+rVV10 single point with band energies, 5 runs (48 atoms, cell with vacuum): from 65 s to 99 s (both of those: 6 k-points, bands at 14 k-points) on 16 vCPUs (AMD EPYC), summing to 6.7 min.", "r²SCAN+rVV10 single point with band energies (16 atoms, 3×3×3 k-mesh, bands at 1 k-point): 20 s on 4 vCPUs (AMD EPYC).", "HSE06 single point with band energies (16 atoms, 3×3×3 k-mesh, bands at 3 k-points): 40 s on 16 vCPUs (AMD EPYC).", "HSE06 single point, 5 runs (32 atoms, 4 k-points, cell with vacuum): 13 to 22 min each on 16 vCPUs (AMD EPYC), summing to 85 min.", "Together these used 31 vCPU-hours.", "These runs were for 5 cuts of its faces together."]}}